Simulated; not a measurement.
{"formula": "C16H12F6N2O2Pd", "space_group": "P-1", "property": "orbital make-up of the electronic states", "method": {"name": "r²SCAN+rVV10, with Löwdin's projections of the states", "program": "our DFT code", "known_error": "In our tests on 61 crystals, our DFT code and VASP agreed within 0.05 eV on a centre and 1 point on a share nine times in ten, but another choice of orbitals often changes a share by 10 to 60% of itself, and typically moves a centre by 0.1 eV, or by 0.3 for an early metal's d and 0.7 for a metal's p."}, "notes": ["Our DFT code projects the states on free atoms' orbitals, made orthogonal by Löwdin's method, and our own script averages over energy, so counts and shares are approximate.", "A shell's centre is the mean energy of the middle 80% of its filled states, over all its element's atoms, and its marks are the means around their 10% and 90% points. Its count includes its share of the bonds, so a formally empty shell has one too.", "Energies are from the valence-band top, and states are counted down to −12 eV. A shell may have gaps between its marks, so its centre is a mean and needn't be a level. Weight in a distant band can pull a mark far out, and the centre too.", "The shares of the highest filled and the lowest empty state are means over any states that are degenerate with them. Those within 0.3 eV can differ, since a flatter band nearby can outweigh that state.", "The rest of the states lies in shells that aren't named, such as most elements' outer s, or in no orbital, as between the atoms. Most metals' empty p shells aren't projected on, so their neighbours' counts and shares take in part of that weight.", "The remaining notes are on the crystal's structure and ground state.", "In a crystal of molecules, the gap in r²SCAN+rVV10 was typically 35 to 45% narrower than by G₀W₀ in our tests."], "caution": "Some of these results are doubtful; see the notes after them.", "values": {"filled_shells": {"N 2p": {"electrons_per_atom": 3.5, "centre_eV": -5.4, "lower_mark_eV": -9.9, "upper_mark_eV": -1.7}, "H 1s": {"electrons_per_atom": 0.7, "centre_eV": -5.84, "lower_mark_eV": -9.6, "upper_mark_eV": -3.8}, "Pd 4d": {"electrons_per_atom": 8.6, "centre_eV": -1.92, "lower_mark_eV": -5.7, "upper_mark_eV": -0.4}, "C 2p": {"electrons_per_atom": 2.5, "centre_eV": -5.59, "lower_mark_eV": -10.1, "upper_mark_eV": -1.5}, "O 2p": {"electrons_per_atom": 4.6, "centre_eV": -4.57, "lower_mark_eV": -8.5, "upper_mark_eV": -1.1}, "F 2p": {"electrons_per_atom": 5.1, "centre_eV": -6.52, "lower_mark_eV": -10.0, "upper_mark_eV": -4.7}}, "shares_within_0.3_eV_of_the_valence_band_top_percent": {"Pd 4d": 45, "C 2p": 28, "O 2p": 16, "N 2p": 5, "the rest": 5}, "shares_within_0.3_eV_of_the_conduction_band_bottom_percent": {"C 2p": 42, "N 2p": 20, "Pd 4d": 20, "O 2p": 7, "H 1s": 1, "F 2p": 1, "the rest": 9}, "shares_of_the_highest_filled_state_percent": {"Pd 4d": 75, "O 2p": 7, "N 2p": 5, "C 2p": 2, "the rest": 10}, "shares_of_the_lowest_empty_state_percent": {"C 2p": 65, "N 2p": 24, "Pd 4d": 2, "F 2p": 2, "the rest": 7}}, "structure": {"cell": {"a": 6.883, "b": 10.903, "c": 11.77, "alpha": 65.88, "beta": 81.79, "gamma": 81.04}, "sites": [["N", "2i", 0.2068, 0.1729, 0.4154], ["N", "2i", 0.2496, 0.009, 0.3012], ["H", "2i", 0.1152, 0.5595, 0.2624], ["H", "2i", 0.13, 0.4246, 0.1362], ["H", "2i", 0.1449, 0.9189, 0.8892], ["H", "2i", 0.1618, 0.4404, 0.4914], ["H", "2i", 0.2159, 0.1875, 0.5828], ["H", "2i", 0.2324, 0.5016, 0.6832], ["H", "2i", 0.2643, 0.005, 0.0218], ["H", "2i", 0.3312, 0.7812, 0.9463], ["H", "2i", 0.3627, 0.6409, 0.8394], ["H", "2i", 0.3955, 0.9472, 0.852], ["H", "2i", 0.4594, 0.4841, 0.7435], ["H", "2i", 0.4473, 0.5377, 0.5794], ["Pd", "2i", 0.2535, 0.9707, 0.4834], ["C", "2i", 0.1405, 0.4503, 0.306], ["C", "2i", 0.1495, 0.3752, 0.2346], ["C", "2i", 0.1652, 0.3848, 0.433], ["C", "2i", 0.1777, 0.2847, 0.9914], ["C", "2i", 0.1858, 0.2348, 0.2907], ["C", "2i", 0.1969, 0.2453, 0.4846], ["C", "2i", 0.2095, 0.1595, 0.1036], ["C", "2i", 0.2099, 0.1434, 0.2284], ["C", "2i", 0.2505, 0.0304, 0.1021], ["C", "2i", 0.274, 0.941, 0.2252], ["C", "2i", 0.2917, 0.8745, 0.8678], ["C", "2i", 0.2918, 0.853, 0.7502], ["C", "2i", 0.3284, 0.7932, 0.2669], ["C", "2i", 0.332, 0.7231, 0.7512], ["C", "2i", 0.3331, 0.6895, 0.6483], ["C", "2i", 0.3726, 0.5443, 0.665], ["O", "2i", 0.2537, 0.962, 0.655], ["O", "2i", 0.2999, 0.7719, 0.5374], ["F", "2i", -0.0014, 0.3561, 0.9981], ["F", "2i", 0.1897, 0.7183, 0.3473], ["F", "2i", 0.1872, 0.2593, 0.888], ["F", "2i", 0.3538, 0.7586, 0.1671], ["F", "2i", 0.3123, 0.3727, 0.9691], ["F", "2i", 0.4987, 0.7501, 0.3223]], "relaxed_in": "r²SCAN+rVV10", "starting_structure": "a measured one from the Crystallography Open Database"}, "ground_state": {"method": "r²SCAN+rVV10", "program": "our DFT code", "energy_above_hull_meV_per_atom": 287, "magnetic_order": "none"}, "notes_on_the_results": {"notes": ["What a shell has below the lowest energy that is counted, as in the 2s bands of N, O and F, is left out, so its count can be short. That limit may run through a band here, so the marks and centres of C 2p and F 2p may depend on it.", "The remaining notes are on the crystal's structure and ground state.", "Its volume ends 8% smaller than in the measured structure from which it began. The calculation leaves out thermal and zero-point expansion."]}, "run_times": {"this_property": ["Our DFT code, r²SCAN+rVV10 single point with density of states (78 atoms, 36 k-points, 288-point k-mesh for the density of states): 8.7 min on 16 vCPUs (Intel Xeon)."]}}